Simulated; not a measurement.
{"formula": "Cu3VSe4", "space_group": "P-43m", "property": "refractive index and optical absorption", "method": {"name": "r²SCAN by independent particles, moved to HSE06's gap, without excitons, local fields, phonons or spin–orbit coupling", "program": "dft", "known_error": "In our tests on 54 crystals with direct gaps over 1.2 eV, it missed the refractive index measured below the gap by 3% on average, while Abbe numbers were about a quarter too high, and absorption near the edge was often only half the measured."}, "notes": ["The onsets share the error of HSE06's gap. In our tests on nine compounds of Cu with an early transition metal, HSE06 was usually too wide, by 0.3 eV on average, and in two such oxides of Ag it was within 0.25.", "Coordinates of k are in the reciprocal axes of the conventional cell.", "The remaining notes are on the crystal's structure and ground state.", "r²SCAN puts Cu's and Ag's filled d levels too high, so such a compound's gap is typically 0.6 to 1.1 eV too narrow, and can close."], "caution": "Some of these results are doubtful; see the notes after them.", "values": {"refractive_index_at_long_wavelengths": 2.84, "electronic_permittivity": 8.09, "refractive_index_at_589_nm": 3.58, "abbe_number": null, "onset_of_direct_absorption_at_1_per_μm_eV": 2.24, "onset_above_band_gap_eV": 0.51, "onset_of_direct_absorption_at_10_per_μm_eV": 2.32, "direct_absorption_at_589_nm_per_μm": 0.098, "efficiency_of_an_ideal_solar_cell_0.5_μm_thick_by_direct_absorption_percent": 13.6}, "structure": {"cell": {"a": 5.582}, "sites": [["Cu", "3c", 0, 0.5, 0.5], ["V", "1b", 0.5, 0.5, 0.5], ["Se", "4e", 0.2572, 0.2572, 0.2572]], "relaxed_in": "r²SCAN", "starting_structure": "a calculated one from the Materials Project"}, "ground_state": {"method": "r²SCAN", "program": "dft", "energy_above_hull_meV_per_atom": 0, "magnetic_order": "none"}, "notes_on_the_results": {"notes": ["Every transition is moved up by 0.67 eV, which makes the least direct gap 2.01 eV, as in HSE06. The band gap in HSE06 is 1.73 eV, and without phonons nothing is absorbed between the two.", "The transition across r²SCAN's least direct gap, at a point near k = (0.5, 0.5, 0.17), is forbidden or nearly so: its Kane energy 2|p|²/m is under 0.01 eV. No transition at that point up to 3.0 eV higher has a mean Kane energy of 1 eV.", "Up to 9 eV, the mean ε₂, smoothed, has 6 peaks, of which the lowest in energy and the most prominent are 11 at 2.5 eV, 11 at 3.0 eV, 11 at 3.7 eV and 8.7 at 6.0 eV.", "Light of 589 nm lies above the direct gap, so the index there is the real part of a complex one, which we haven't tested and which can change fast with the wavelength. The index doesn't rise from 656 nm to 486, where it is 3.31 and 3.31, so it has no Abbe number.", "Sunlight (AM1.5G) offers 21.6 mA/cm² above the band gap of 1.73 eV, of which a film 500 nm thick on a mirror, with no reflection at its front, absorbs 10.5. With only the radiative loss of a perfect absorber with that gap, a film's efficiency would be 13.6%."]}, "run_times": {"this_property": ["HSE06 single point with band energies (8 atoms, 5×5×5 k-mesh, bands at 4 k-points): 3.9 min on 16 vCPUs (Intel Xeon).", "r²SCAN single point with independent-particle optics, 2 runs (8 atoms, 256 k-points): 10 s (1 k-point for the optics, 18 empty bands) and 2.5 min (39 empty bands) on 4 vCPUs.", "Together these used 73 vCPU-minutes."]}}